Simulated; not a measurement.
{"series": "Guests put into the same voids of amorphous WSi₂, in which only the guest changes", "guest": "In", "host": "amorphous WSi₂", "what": "One extra In atom, put in turn into each cell's roomiest void and the roomiest that lies 4.5 Å or more from that, and the lowest way that was found out of the place in which it comes to rest. That can be the site of a host atom, which it has pushed away. These are single hops, often uphill or with neighbours moving too, and not a path across the film.", "method": "Plane-wave PAW DFT in our DFT code, in neutral cells at the host's own lattice, with a Gaussian smearing of 0.1 eV and no vibrational terms. r²SCAN relaxed the atoms to about 0.025 eV/Å, and ran climbing-image elastic bands to 0.06, at the one k-point (¼, ¼, ¼) and without the program's default test that a top has only one unstable direction. Its energies are single points with a search for lower electronic states, on a shifted 2×2×2 mesh, with a smooth cutoff centred on 510 eV, and are extrapolated to no smearing. PBEsol and RPBE have the same structures, scaled to the host's volume in that functional, with no relaxation or search of their own, so a very low barrier can come out negative. They start from r²SCAN's state, or for a foreign guest from V to Ni afresh, with a moment on it.", "search": "The learned potential PET-MAD-S 1.6 let the guest fall, up to six times, to any lower state that it found within 2 Å or behind a barrier under 0.3 eV. It then pulled it in up to 16 directions until it rested in a well 2 Å or more away, and relaxed up to six of those paths. r²SCAN ran up to four of the lowest. From r²SCAN's start, another learned potential then made bands to up to 32 points around the guest, and r²SCAN ran up to three of the lowest. Where r²SCAN met a lower start, both searches proposed again from there, for up to six rounds in all. r²SCAN's lowest band from the last start that moves the guest 1.8 Å or more is given, with any that ends in a well preferred. In 3 of the voids a like guest's result pointed to a much lower path or site, so its path, or its whole structure with this guest in its place, was tried too, with more rounds from any lower start. ", "definitions": "The solution energy is the cell's with the guest, less the host's and that of an atom of the guest's element. Where the host relaxed to a lower state once the guest was taken out, that state is the reference (host_settled_by_eV). The barrier is the path's top over its start, and the top over the element is the sum of those two. Any settling of the glass along the path counts in its top and end. Where the guest's resting place includes the chief moves of a still lower state, which the same cell reached once a guest was taken out in another run, that one is the reference (host_settled_in_another_run_by_eV). An element's reference is its crystal, relaxed in each functional: body-centred tetragonal In. A rate is (kT/h) exp(−barrier/kT), with that prefactor assumed, for a guest that is already at the start. It ignores the hop back, and so is no rate of diffusion. Neighbours lie within 0.45 Å of the sum of the two covalent radii. Charges and volumes are Bader's, and are null where the program warned of unstable basins at or beside the guest, and for Be, whose charges proved erratic. Moments are Hirshfeld's, and in a host that is otherwise no magnet a small one on the cell alone may be an artefact. atoms_near lists those within 3.6 Å of the guest, by their x, y and z from it in Å. band is at the one k-point, and gives each image's distance of the guest from its start in Å, and its energy in eV. Of the other bands, an unfinished one was usually stopped as too high, so its top is no saddle, and one to no well ends under 0.05 eV below its top. band's_warnings are the program's own codes. estimated_change_at_a_relaxed_volume_eV comes from the pressures and the bulk modulus, and isn't included in any value.", "lab_check": "This missed its check. It rests on three loose measurements of Cu's activation energy, with a mark of 25% on average. The last probably includes the energy of solution, and our mean top over the element is 58% under it. We found no value that we could use for amorphous Ta–N, Ta–Si–N, Ti–Si–N, W–N or a carbide. In 32 scored cases in metallic glasses the same barrier was on average 53% off, and too low in all. So these single hops' barriers and rates shouldn't be taken for those of long-range diffusion. No solution energy was checked.", "known_errors": "Sites differ, so in nitrides and carbides a case's mean solution energy has a standard error of about 0.24 eV (34% of its typical size), and its mean barrier one of 0.23 eV (18%). In other hosts those are 0.16 eV (26%) and 0.18 eV (16%). A missed path leaves a barrier too high, and a missed site leaves a solution energy too high and usually its barrier too low. A settling of the glass that no run exposed counts as binding, and leaves a solution energy too low. The later rounds of the search lowered the first round's top by over 0.1 eV in 161 of 791 voids. In 5% of hops the motion across the top is chiefly the host's, so the barrier of the guest's own step may differ. In 15 cases, a search twice as hard from another seed moved 90 solution energies by a mean of 0.24 eV (31% of their mean size): 22 down and 14 up by over 0.1 eV, and at worst by 2.0. It moved 88 barriers by a mean of 0.29 eV (22% of their mean size): 22 down and 24 up by over 0.1 eV, and at worst by 2.5. It moved those 15 cases' mean barriers by a mean of 0.16 eV (12% of their mean size). Going from the one k-point to the mesh moved 1309 barriers of voids and vacancies by a mean of 0.05 eV (5% of their mean size), and a 3×3×3 mesh then moved 16 voids' barriers by a mean of 0.02 eV (1% of their mean size). VASP's r²SCAN, on the same structures, differed from 23 barriers by a mean of 0.005 eV (0.5% of their mean size). The test of a top's order left 13 voids' barriers unchanged, 12 of them in metallic glasses. Three more, in trial cells of nitrides, gave no comparison, as the repeat found a lower start. No larger cell was tried.", "the_host": {"cells": "3 periodic cells with no surface, chosen from four or five for a low energy and no strong Bragg peak, though so small a cell can be partly ordered or demixed. Learned potentials quenched them from the melt (NEP89, under 1 GPa, at about 2 and 10 K/ps). The learned PET-MAD-S 1.6 annealed each briefly and kept whichever of 580 or more local disturbances, swaps of unlike atoms among them, lowered it, and r²SCAN relaxed it to about zero stress. Such a glass can still settle further, and a deposited film can be more porous, less pure or crystalline.", "atoms_in_a_cell": {"Si": 72, "W": 36}, "in_r²SCAN_without_spin": {"density_g_cm3": 9.02, "one_cell's_rough_bulk_modulus_GPa": 180, "states_at_the_Fermi_level_per_eV_and_atom": 0.32, "mean_Bader_charges_e": {"Si": -0.1, "W": 0.2}}}, "over_the_voids": {"solution_energy_eV": {"count": 6, "mean": {"r²SCAN": 0.99, "PBEsol": 0.96, "RPBE": 1.17}, "r²SCAN's_range": [0.2, 1.82], "r²SCAN's_standard_error": 0.3, "methods'_agreement_beyond_0.05_eV": {"on_each_member's_sign": {"agree": 5, "disagree": 0, "too_close_to_tell": 1}, "on_each_pair's_order": {"agree": 14, "disagree": 1}}}, "barrier_eV": {"count": 6, "mean": {"r²SCAN": 0.97, "PBEsol": 0.87, "RPBE": 0.85}, "r²SCAN's_range": [0.4, 1.5], "r²SCAN's_standard_error": 0.17, "methods'_agreement_beyond_0.05_eV": {"on_each_member's_sign": {"agree": 6, "disagree": 0}, "on_each_pair's_order": {"agree": 14, "disagree": 0, "too_close_to_tell": 1}}}, "top_over_the_element_eV": {"count": 6, "mean": {"r²SCAN": 1.96, "PBEsol": 1.83, "RPBE": 2.02}, "r²SCAN's_range": [2.99], "r²SCAN's_standard_error": 0.3, "methods'_agreement_beyond_0.05_eV": {"on_each_member's_sign": {"agree": 6, "disagree": 0}, "on_each_pair's_order": {"agree": 12, "disagree": 2, "too_close_to_tell": 1}}}}, "voids": [{"cell": 1, "solution_energy_eV": {"r²SCAN": 1.82, "PBEsol": 2.02, "RPBE": 2.09}, "barrier_eV": {"r²SCAN": 0.92, "PBEsol": 0.95, "RPBE": 0.88}, "top_over_the_element_eV": {"r²SCAN": 2.75, "PBEsol": 2.98, "RPBE": 2.97}, "end_over_start_eV": {"r²SCAN": 0.59, "PBEsol": 0.3, "RPBE": 0.43}, "log10_of_the_hop's_rate_per_s": {"100 °C": {"r²SCAN": 0.4, "PBEsol": 0.0, "RPBE": 1.0, "spread": 1.0}, "400 °C": {"r²SCAN": 6.2, "PBEsol": 6.0, "RPBE": 6.5, "spread": 0.5}}, "host_settled_by_eV": {"r²SCAN": 0.21}, "in_r²SCAN": {"start's_distance_from_the_void_Å": 1.3, "at_the_start": {"neighbours": {"Si": {"count": 4, "shortest_Å": 2.54, "mean_Å": 2.68}, "W": {"count": 4, "shortest_Å": 2.79, "mean_Å": 3.06}}, "charge_e": 0.45, "volume_Å³": 17.1, "moment_μB": 0.0, "atoms_near": "Si 2.38 -0.81 0.37; Si -2.37 -0.40 -0.96; Si 0.40 2.29 1.33; W -2.08 1.74 0.67; W 0.63 -2.35 1.45; Si -0.01 0.31 -2.89; Si 1.56 -2.15 -1.51; Si 0.00 -0.60 3.11; W 2.86 1.59 0.45; W -0.92 -1.93 -2.54; Si -0.70 3.21 -0.87; Si -1.90 -2.16 1.87; Si 1.65 2.82 -1.26"}, "host_atoms_displaced_over_1_Å_at_the_start": {"Si": 3}, "rise_in_the_cell's_pressure_on_insertion_GPa": 3.05, "estimated_change_at_a_relaxed_volume_eV": {"solution_energy": -0.31, "barrier": -0.03}, "at_the_top": {"neighbours": {"Si": {"count": 6, "shortest_Å": 2.49, "mean_Å": 2.68}, "W": {"count": 4, "shortest_Å": 2.76, "mean_Å": 2.98}}, "charge_e": null, "moment_μB": 0.0, "atoms_near": "Si 1.84 -1.07 -1.29; Si 0.01 -1.80 1.85; Si -2.00 -1.17 -1.35; Si -2.59 0.22 0.71; W -0.82 0.83 2.49; Si 0.48 2.52 1.02; W 1.46 1.83 -1.51; Si -1.22 1.66 -2.05; W 0.21 -2.89 -0.74; W 0.17 -0.10 -3.37; Si -2.04 2.63 1.11; Si 2.82 2.04 0.55"}, "moving_most_across_the_top": "Si, 2.5 Å from the guest", "at_the_end": {"neighbours": {"Si": {"count": 6, "shortest_Å": 2.55, "mean_Å": 2.72}, "W": {"count": 4, "shortest_Å": 2.79, "mean_Å": 2.96}}, "charge_e": 0.26, "volume_Å³": 16.8, "moment_μB": 0.0}, "jump_Å": 2.39, "neighbours_left_behind": 4, "other_atoms_that_moved_over_1_Å": ["Si 1.6", "Si 1.5"], "band": [[0.0, 0.0], [0.2, 0.24], [0.7, 0.76], [1.4, 0.35], [1.3, 0.44], [1.2, 0.38], [1.3, 0.26], [1.8, 0.83], [2.3, 0.95], [2.3, 0.52], [2.4, 0.6]], "band's_warnings": ["neb_end_point"], "other_bands'_tops_eV": ["1.62"], "proposed_paths_that_gave_no_band": 4, "moved_with_spin": false, "rise_in_the_cell's_pressure_from_start_to_top_GPa": 0.16}}, {"cell": 1, "solution_energy_eV": {"r²SCAN": 1.7, "PBEsol": 1.4, "RPBE": 1.66}, "barrier_eV": {"r²SCAN": 1.29, "PBEsol": 1.05, "RPBE": 1.03}, "top_over_the_element_eV": {"r²SCAN": 2.99, "PBEsol": 2.45, "RPBE": 2.69}, "end_over_start_eV": {"r²SCAN": 0.89, "PBEsol": 0.51, "RPBE": 0.63}, "log10_of_the_hop's_rate_per_s": {"100 °C": {"r²SCAN": -4.5, "PBEsol": -1.3, "RPBE": -1.0, "spread": 3.5}, "400 °C": {"r²SCAN": 3.5, "PBEsol": 5.3, "RPBE": 5.4, "spread": 1.9}}, "host_settled_in_another_run_by_eV": {"r²SCAN": 0.3}, "in_r²SCAN": {"start's_distance_from_the_void_Å": 2.8, "at_the_start": {"neighbours": {"Si": {"count": 5, "shortest_Å": 2.6, "mean_Å": 2.85}, "W": {"count": 3, "shortest_Å": 2.74, "mean_Å": 2.91}}, "charge_e": null, "moment_μB": 0.0}, "host_atoms_displaced_over_1_Å_at_the_start": {"Si": 4}, "rise_in_the_cell's_pressure_on_insertion_GPa": 2.62, "estimated_change_at_a_relaxed_volume_eV": {"solution_energy": -0.27, "barrier": 0.03}, "at_the_top": {"neighbours": {"Si": {"count": 2, "shortest_Å": 2.59, "mean_Å": 2.69}, "W": {"count": 6, "shortest_Å": 2.8, "mean_Å": 3.03}}, "charge_e": 0.36, "volume_Å³": 17.2, "moment_μB": 0.0, "atoms_near": "Si 2.43 -0.76 -0.46; Si -0.54 1.52 -2.28; W -2.33 1.52 -0.30; W -0.79 0.53 2.67; W 1.09 -2.62 0.60; W -1.84 -0.60 -2.20; Si -0.77 -2.00 2.08; Si -1.59 -2.45 -0.75; Si 1.43 -0.93 2.58; Si -0.10 3.14 -0.49; Si 0.31 -1.62 -2.78; W 2.08 1.73 -1.91; W -2.98 -1.26 1.02; Si 2.16 2.70 0.71; Si -1.38 2.78 1.69"}, "moving_most_across_the_top": "Si, 3.0 Å from the guest", "at_the_end": {"neighbours": {"Si": {"count": 3, "shortest_Å": 2.59, "mean_Å": 2.78}, "W": {"count": 5, "shortest_Å": 2.78, "mean_Å": 2.84}}, "charge_e": 0.29, "volume_Å³": 17.0, "moment_μB": 0.0}, "jump_Å": 2.72, "neighbours_left_behind": 5, "other_atoms_that_moved_over_1_Å": ["Si 3.0", "Si 2.1", "Si 1.6", "Si 1.4"], "band": [[0.0, 0.0], [0.5, 0.06], [0.0, 0.0], [0.3, 0.05], [0.5, 0.22], [1.3, 0.65], [1.9, 0.9], [2.2, 0.95], [2.4, 1.19], [2.6, 0.57], [2.7, 0.85]], "band's_warnings": ["neb_end_point"], "other_bands'_tops_eV": ["2.17 (unfinished)"], "moved_with_spin": false, "rise_in_the_cell's_pressure_from_start_to_top_GPa": -0.18}}, {"cell": 2, "took_the_site_of_a_host_atom": "Si", "solution_energy_eV": {"r²SCAN": 0.2, "PBEsol": 0.51, "RPBE": 0.59}, "barrier_eV": {"r²SCAN": 1.5, "PBEsol": 1.35, "RPBE": 1.39}, "top_over_the_element_eV": {"r²SCAN": 1.7, "PBEsol": 1.85, "RPBE": 1.98}, "end_over_start_eV": {"r²SCAN": 0.34, "PBEsol": 0.36, "RPBE": 0.41}, "log10_of_the_hop's_rate_per_s": {"100 °C": {"r²SCAN": -7.4, "PBEsol": -5.3, "RPBE": -5.9, "spread": 2.1}, "400 °C": {"r²SCAN": 1.9, "PBEsol": 3.1, "RPBE": 2.7, "spread": 1.2}}, "in_r²SCAN": {"start's_distance_from_the_void_Å": 1.6, "at_the_start": {"neighbours": {"Si": {"count": 2, "shortest_Å": 2.58, "mean_Å": 2.66}, "W": {"count": 4, "shortest_Å": 2.76, "mean_Å": 2.82}}, "charge_e": 0.34, "volume_Å³": 18.4, "moment_μB": 0.0, "atoms_near": "Si 0.33 -1.93 -1.67; Si 0.47 0.30 2.67; W -1.84 2.06 -0.08; W -1.89 -0.74 -1.92; W 2.56 -0.29 1.23; W 1.57 2.20 1.00; Si 2.59 -0.98 -1.23; Si -2.26 0.70 1.95; Si 0.30 3.10 -1.12; Si 1.88 -2.67 1.13; Si -0.64 2.72 2.05; Si -3.48 0.14 -0.08"}, "host_atoms_displaced_over_1_Å_at_the_start": {"Si": 2}, "rise_in_the_cell's_pressure_on_insertion_GPa": 2.39, "estimated_change_at_a_relaxed_volume_eV": {"solution_energy": -0.17, "barrier": 0.0}, "at_the_top": {"neighbours": {"Si": {"count": 6, "shortest_Å": 2.56, "mean_Å": 2.8}, "W": {"count": 3, "shortest_Å": 2.7, "mean_Å": 3.05}}, "charge_e": 0.37, "volume_Å³": 18.6, "moment_μB": 0.0, "atoms_near": "Si 2.47 0.65 -0.15; W -2.46 0.81 -0.74; Si -0.21 -2.53 0.94; Si -1.96 0.86 1.72; Si -0.73 1.40 -2.46; Si 0.68 -1.71 -2.27; Si 1.49 -1.29 2.16; W -1.69 -2.26 -1.46; W 2.09 1.14 2.25; Si 2.04 -2.68 0.03; Si 1.76 0.41 -3.08"}, "moving_most_across_the_top": "Si, 2.7 Å from the guest", "at_the_end": {"neighbours": {"Si": {"count": 4, "shortest_Å": 2.58, "mean_Å": 2.73}, "W": {"count": 3, "shortest_Å": 2.73, "mean_Å": 3.01}}, "charge_e": 0.31, "volume_Å³": 19.0, "moment_μB": 0.0}, "jump_Å": 2.04, "neighbours_left_behind": 3, "other_atoms_that_moved_over_1_Å": ["Si 2.9"], "band": [[0.0, 0.0], [0.6, 0.13], [0.8, 0.57], [0.9, 0.61], [0.7, 0.94], [0.6, 0.76], [0.8, 0.9], [1.9, 1.46], [2.3, 0.95], [2.3, 0.78], [2.0, 0.2]], "other_bands'_tops_eV": ["4.04"], "moved_with_spin": false, "rise_in_the_cell's_pressure_from_start_to_top_GPa": -0.02}}, {"cell": 2, "doubts": ["Some of these results are doubtful; see the notes after them."], "solution_energy_eV": {"r²SCAN": 0.26, "PBEsol": 0.01, "RPBE": 0.38}, "barrier_eV": {"r²SCAN": 1.13, "PBEsol": 1.03, "RPBE": 1.02}, "top_over_the_element_eV": {"r²SCAN": 1.39, "PBEsol": 1.04, "RPBE": 1.4}, "end_over_start_eV": {"r²SCAN": 0.75, "PBEsol": 0.62, "RPBE": 0.61}, "log10_of_the_hop's_rate_per_s": {"100 °C": {"r²SCAN": -2.3, "PBEsol": -1.1, "RPBE": -0.9, "spread": 1.4}, "400 °C": {"r²SCAN": 4.7, "PBEsol": 5.4, "RPBE": 5.5, "spread": 0.8}}, "host_settled_by_eV": {"r²SCAN": 0.17}, "in_r²SCAN": {"start's_distance_from_the_void_Å": 1.5, "at_the_start": {"neighbours": {"Si": {"count": 6, "shortest_Å": 2.62, "mean_Å": 2.8}, "W": {"count": 2, "shortest_Å": 2.73, "mean_Å": 2.78}}, "charge_e": 0.45, "volume_Å³": 17.4, "moment_μB": 0.0, "atoms_near": "Si 1.39 -2.17 0.48; W 1.60 1.60 1.52; Si -1.39 0.72 -2.29; Si -2.62 0.58 0.74; Si -1.19 -2.40 0.88; W -2.33 -1.20 -1.05; Si -0.80 2.30 1.56; Si 1.67 2.13 -1.07; Si -0.39 -2.61 -1.71; Si 3.13 0.37 -0.17; Si 0.48 -0.14 3.22; Si 2.62 -0.60 2.19"}, "host_atoms_displaced_over_1_Å_at_the_start": {"Si": 6}, "rise_in_the_cell's_pressure_on_insertion_GPa": 1.14, "estimated_change_at_a_relaxed_volume_eV": {"solution_energy": -0.07, "barrier": 0.02}, "at_the_top": {"neighbours": {"Si": {"count": 7, "shortest_Å": 2.71, "mean_Å": 2.86}, "W": {"count": 2, "shortest_Å": 2.75, "mean_Å": 2.77}}, "charge_e": 0.46, "volume_Å³": 17.3, "moment_μB": 0.0, "atoms_near": "Si 1.39 -2.25 0.62; W 1.51 1.46 1.77; Si -1.58 0.59 -2.20; W -2.34 -1.29 -0.79; Si -2.63 0.51 0.96; Si 1.67 2.12 -0.99; Si -0.86 2.27 1.64; Si 0.37 -0.84 2.79; Si -1.16 -2.38 1.30; Si 3.01 0.25 -0.08; Si -0.44 -2.76 -1.43; Si 0.72 0.12 -3.37"}, "moving_most_across_the_top": "Si, 4.9 Å from the guest", "at_the_end": {"neighbours": {"Si": {"count": 4, "shortest_Å": 2.7, "mean_Å": 2.89}, "W": {"count": 3, "shortest_Å": 2.67, "mean_Å": 2.84}}, "charge_e": 0.45, "volume_Å³": 18.5, "moment_μB": 0.0}, "jump_Å": 2.1, "neighbours_left_behind": 6, "other_atoms_that_moved_over_1_Å": ["Si 2.3", "Si 1.7", "W 1.6", "Si 1.3"], "band": [[0.0, 0.0], [0.1, 0.7], [0.2, 1.15], [0.4, 1.02], [1.0, 1.09], [1.4, 1.09], [2.1, 0.92]], "other_bands'_tops_eV": ["1.46 (unfinished)", "1.92 (unfinished)", "2.17 (unfinished)", "2.35 (unfinished)", "2.66 (unfinished)", "2.66 (unfinished)"], "moved_with_spin": false, "rise_in_the_cell's_pressure_from_start_to_top_GPa": -0.22}, "notes_on_the_results": {"doubts": ["The motion across the top is chiefly that of other atoms, so the barrier of the hopping atom's own step may differ."]}}, {"cell": 3, "took_the_site_of_a_host_atom": "Si", "barrier_eV": {"r²SCAN": 0.59, "PBEsol": 0.48, "RPBE": 0.47}, "end_over_start_eV": {"r²SCAN": -0.07, "PBEsol": -0.2, "RPBE": -0.14}, "log10_of_the_hop's_rate_per_s": {"100 °C": {"r²SCAN": 4.9, "PBEsol": 6.4, "RPBE": 6.6, "spread": 1.7}, "400 °C": {"r²SCAN": 8.7, "PBEsol": 9.6, "RPBE": 9.7, "spread": 1.0}}, "in_r²SCAN": {"start's_distance_from_the_void_Å": 2.3, "at_the_start": {"neighbours": {"Si": {"count": 6, "shortest_Å": 2.57, "mean_Å": 2.77}, "W": {"count": 3, "shortest_Å": 2.69, "mean_Å": 2.72}}, "charge_e": 0.37, "volume_Å³": 16.3, "moment_μB": 0.0, "atoms_near": "Si 1.77 1.76 -0.58; Si 0.18 -2.55 -0.26; Si -0.12 -0.58 2.56; W -1.90 0.23 -1.89; W -1.91 -1.71 0.91; W 1.71 1.18 1.82; Si -0.91 2.52 -1.20; Si 0.42 0.84 -2.81; Si 2.27 -1.43 -1.29; Si 0.00 2.93 1.01; Si 2.13 -2.20 1.22"}, "host_atoms_displaced_over_1_Å_at_the_start": {"Si": 6, "W": 1}, "rise_in_the_cell's_pressure_on_insertion_GPa": 2.86, "estimated_change_at_a_relaxed_volume_eV": {"solution_energy": -0.23, "barrier": -0.01}, "at_the_top": {"neighbours": {"Si": {"count": 5, "shortest_Å": 2.59, "mean_Å": 2.72}, "W": {"count": 4, "shortest_Å": 2.68, "mean_Å": 2.84}}, "charge_e": 0.36, "volume_Å³": 15.9, "moment_μB": 0.0, "atoms_near": "Si 0.70 -1.60 1.91; Si 0.88 2.45 0.27; W -1.16 -2.41 0.23; Si -0.11 1.86 -1.95; Si 2.49 0.21 -1.15; W -1.12 -0.46 -2.49; W 2.48 0.49 1.21; Si -2.69 0.97 -0.62; Si -1.77 -0.68 2.39; W -0.02 1.44 2.77; Si -2.32 1.63 1.69; Si 0.95 -3.02 -0.93; Si -3.14 -1.35 -0.84"}, "moving_most_across_the_top": "Si, 2.8 Å from the guest", "at_the_end": {"neighbours": {"Si": {"count": 6, "shortest_Å": 2.55, "mean_Å": 2.79}, "W": {"count": 3, "shortest_Å": 2.8, "mean_Å": 2.91}}, "charge_e": 0.35, "volume_Å³": 17.3, "moment_μB": 0.0}, "jump_Å": 3.11, "neighbours_left_behind": 7, "other_atoms_that_moved_over_1_Å": ["Si 2.6", "Si 2.6"], "band": [[0.0, 0.0], [0.7, 0.19], [1.2, 0.57], [1.4, 0.43], [1.5, 0.46], [1.6, 0.36], [1.6, 0.23], [1.7, 0.43], [2.0, 0.42], [2.7, 0.14], [3.1, 0.01]], "other_bands'_tops_eV": ["1.46", "1.54", "1.58 (to no well)", "1.46 (unfinished)", "2.12 (unfinished)"], "moved_with_spin": false, "rise_in_the_cell's_pressure_from_start_to_top_GPa": 0.08}}, {"cell": 3, "solution_energy_eV": {"r²SCAN": 1.35, "RPBE": 1.51}, "barrier_eV": {"r²SCAN": 0.4, "PBEsol": 0.39, "RPBE": 0.33}, "top_over_the_element_eV": {"r²SCAN": 1.75, "PBEsol": 1.59, "RPBE": 1.83}, "end_over_start_eV": {"r²SCAN": -0.72, "PBEsol": -0.81, "RPBE": -0.82}, "log10_of_the_hop's_rate_per_s": {"100 °C": {"r²SCAN": 7.4, "PBEsol": 7.6, "RPBE": 8.5, "spread": 1.1}, "400 °C": {"r²SCAN": 10.1, "PBEsol": 10.2, "RPBE": 10.7, "spread": 0.6}}, "in_r²SCAN": {"start's_distance_from_the_void_Å": 0.7, "at_the_start": {"neighbours": {"Si": {"count": 4, "shortest_Å": 2.53, "mean_Å": 2.76}, "W": {"count": 4, "shortest_Å": 2.67, "mean_Å": 2.76}}, "charge_e": 0.3, "volume_Å³": 16.0, "moment_μB": 0.0, "atoms_near": "Si 0.48 0.50 2.43; Si 1.48 0.16 -2.21; W -0.45 1.92 -1.80; W -0.53 -2.02 1.76; W 0.24 -2.37 -1.36; W 1.15 2.51 0.92; Si -1.12 -0.53 -2.64; Si -2.64 -1.25 0.41; Si -2.75 0.96 -0.83; Si -1.40 2.69 0.53; Si 1.77 -2.39 0.84; Si 2.95 1.19 -0.13; Si -2.15 -0.27 2.48"}, "host_atoms_displaced_over_1_Å_at_the_start": {"Si": 1}, "rise_in_the_cell's_pressure_on_insertion_GPa": 2.33, "estimated_change_at_a_relaxed_volume_eV": {"solution_energy": -0.15, "barrier": 0.0}, "at_the_top": {"neighbours": {"Si": {"count": 5, "shortest_Å": 2.55, "mean_Å": 2.72}, "W": {"count": 5, "shortest_Å": 2.76, "mean_Å": 2.96}}, "charge_e": 0.43, "volume_Å³": 16.0, "moment_μB": 0.0, "atoms_near": "Si 0.21 0.44 -2.50; Si -0.81 0.83 2.31; Si 1.95 1.72 -0.09; W -0.88 -2.06 -1.60; W -1.61 -1.63 1.63; Si -2.81 -0.75 -0.36; Si 0.76 -2.50 1.32; W -0.06 2.81 0.91; Si 1.66 1.22 2.30; W -1.66 2.03 -1.71; W 2.73 -0.02 -1.60; Si 1.60 -2.10 -1.90; W 0.82 -1.01 3.30; Si 0.59 3.15 -1.55"}, "moving_most_across_the_top": "the guest", "at_the_end": {"neighbours": {"Si": {"count": 4, "shortest_Å": 2.74, "mean_Å": 2.84}, "W": {"count": 4, "shortest_Å": 2.83, "mean_Å": 2.91}}, "charge_e": 0.42, "volume_Å³": 16.8, "moment_μB": 0.0}, "jump_Å": 2.66, "neighbours_left_behind": 6, "other_atoms_that_moved_over_1_Å": ["Si 2.4", "Si 1.6", "Si 1.3"], "band": [[0.0, 0.0], [0.0, 0.05], [0.1, 0.14], [0.2, 0.16], [0.6, 0.41], [1.2, 0.44], [1.8, 0.26], [2.3, -0.01], [2.5, -0.18], [2.7, -0.64]], "other_bands'_tops_eV": ["0.77 (unfinished)", "2.12 (unfinished)", "2.37 (unfinished)"], "moved_with_spin": false, "rise_in_the_cell's_pressure_from_start_to_top_GPa": 0.03}}], "run_times": ["a search for paths on the learned potential PET-MAD-S 1.6 (109 atoms): 5,789 s on 16 vCPUs (AMD EPYC).", "r²SCAN relaxations and elastic bands in our DFT code, for a guest in a void, 24 runs (109 atoms): 12 to 80 s each on one H100.", "searches for saddles and their ends with a learned potential, and not DFT, 9 runs (109 atoms): 23 to 104 s each on one shared H100.", "searches for lower electronic states, and single points in r²SCAN, PBEsol and RPBE, in our DFT code, 9 runs (108 to 109 atoms): 24 to 80 s each on one H100.", "a search for paths on the learned potential PET-MAD-S 1.6, 3 runs (109 atoms): 1,723 to 2,665 s each on 4 vCPUs (AMD EPYC).", "r²SCAN relaxation of an element's crystal in our DFT code (1 atoms): 19 s on 8 vCPUs (AMD EPYC).", "PBEsol relaxation of an element's crystal in our DFT code (1 atoms): 16 s on 8 vCPUs (AMD EPYC).", "RPBE relaxation of an element's crystal in our DFT code (1 atoms): 20 s on 8 vCPUs (AMD EPYC).", "searches for lower electronic states, and single points in r²SCAN, PBEsol and RPBE, in our DFT code, 2 runs (108 atoms): 21 to 27 s each on one H200."]}